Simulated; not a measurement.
{"material": "amorphous SiO₂/largely crystalline HfO₂ with an oxide layer of Sn, at 3.6×10¹⁴ cations/cm²", "family": "thinner and thicker dipole layers between amorphous silica and largely crystalline hafnia", "design": {"dopant": "Sn", "codopant": null, "share": 50, "cations": 4}, "added_cations_1e14_per_cm2": {"Sn": 3.63}, "method": "Learned potentials made this structure. NEP89 quenched the two films, and PET-MAD relaxed them, and then, with every mass set to 25 u, melted the middle of the stack at 5000 K, held it at 3200 K for 4.5 ps, cooled it to 1400 K in 9 ps and then to 100 K, and relaxed it. r²SCAN at 500 eV (PAW, Γ point, dipole correction) then relaxed it for up to 12 steps, towards 0.12 eV/Å. Atoms tagged 0 stayed where the potentials put them, and those tagged 2 moved as one body. The undoped stacks' and crystalline oxides' values were calculated beforehand in the DFT code, with the same PAW files. A threshold shift is the vacuum step of a blank, which is the same stack with a layer of HfO₂, less this stack's. The blank's layer has as many cations as this one. What HSE06 adds to the blank is taken from a blank with eight. No cell was tested for whether bonds still join the silica to the hafnia.", "check_against_measurements": "At this dose the method failed its check. With La, Al and Y, mean shifts from the blank were 0.165 V off, where predicting no shift gives 0.166, though the three came out in the measured order. From the stack with no layer, which wasn't the check's zero, they were 0.05 V off. The measured values were interpolated or scaled from other doses, and the other elements and quantities are unchecked at this one. No measured shift was compared for Sn.", "limits": "There is no silicon channel, gate metal or fixed charge, and the layer was put at the interface by hand. The potentials have no explicit long-range electrostatics. PET-MAD's energies favour large dipoles more than r²SCAN's do, so it probably exaggerates differences between layers. The slab's free faces can set its gap. The melt's height is fixed by an assumed volume for each oxide, which the added thickness mostly repeats.", "note": "This is one small glass. Its step scatters from glass to glass by 0.6 to 1.2 V, depending on the layer, so only the mean of many is a prediction. A state's shares are as the DFT code divides it among the atoms, and another division would give other shares.", "zero_of_the_shifts": "The blank only adds HfO₂ to HfO₂, which should shift nothing, yet its vacuum step lies 0.21 ± 0.05 V from that of the stack with no layer, for an unknown cause. So the zero of these shifts is unsure by about that much, and those from the blank were mostly more negative than the measured ones. This layer's mean shift is negative from the blank and positive from the stack with no layer, so the calculation doesn't show which way it moves a threshold.", "threshold_shift_of_all_cells_V": {"mean": -0.082, "standard_error": 0.066, "cells": 118, "mean_from_the_stack_with_no_layer": 0.111}, "r2SCAN": {"vacuum_step_hafnia_less_silica_eV": -1.796, "slab_gap_eV": 3.31, "highest_filled_state_shares": {"Si": 0.01, "O": 0.93, "Hf": 0.06, "Sn": 0.0}, "lowest_empty_state_shares": {"Si": 0.04, "O": 0.57, "Hf": 0.04, "Sn": 0.35}, "threshold_shift_V": 0.44, "largest_force_left_eV_per_angstrom": 0.077, "dopants": {"Sn": {"effective_coordination_number": 4.88, "oxygen_bond_angstrom": 2.013, "share_of_its_oxygens_on_Si": 0.35, "share_of_its_oxygens_on_Hf": 0.71}}, "Si_O_Si_bridges": 42, "oxygens_on_one_Si": 12, "O_O_bonds": 0}, "structure_from_the_learned_potentials": {"cell_angstrom": [10.5, 10.5, 28.0], "elements": "Si Si O O O O Si Si O Si Si Si O O Si O O O O O Si Si Si O Si Si O O Si Si O Si O O O O O Si Si O O O O O O O O O O O Si O Si O O O Si O O O Si O O O O O O O O Si Si O O O O O O O O Hf Hf O Hf Hf O O Hf O O Hf Hf O O O Hf O O O O O O O Hf O O Hf Hf Hf Hf O O Hf Hf O O O Hf Hf O O O O O O Hf O O Hf Hf O O O O Hf O O Hf O O O Hf O Hf O O Sn Sn Sn O O O Sn O O O O", "tags": "010100010111011111010101011000001110111100011011101101011010000110011010122222112222222112211212121211111112222112212221112122121212211111221111111111111111", "positions_angstrom": [[0.085, 1.847, 6.315], [0.936, 7.976, 9.243], [5.733, 1.923, 8.977], [1.578, 3.812, 11.504], [9.48, 2.924, 5.684], [9.494, 8.159, 6.255], [8.336, 3.964, 6.31], [0.288, 6.397, 13.95], [6.788, 7.422, 6.025], [3.053, 3.148, 11.327], [6.876, 1.957, 10.149], [3.236, 0.189, 12.403], [6.843, 3.628, 5.736], [6.96, 5.304, 12.887], [4.591, 8.278, 11.261], [4.152, 3.842, 12.295], [4.129, 6.906, 11.98], [10.203, 7.062, 12.607], [8.656, 5.58, 6.206], [9.31, 4.28, 12.268], [0.212, 9.227, 6.606], [0.014, 3.348, 11.597], [4.4, 2.756, 8.582], [10.472, 1.96, 12.412], [8.275, 7.118, 6.687], [8.803, 6.904, 9.678], [0.852, 8.602, 10.752], [4.267, 8.167, 5.244], [3.259, 9.254, 5.994], [3.869, 7.798, 8.362], [1.657, 8.867, 5.882], [5.261, 3.991, 5.997], [9.612, 10.198, 15.039], [8.059, 5.672, 10.399], [0.989, 4.986, 13.826], [4.216, 2.88, 5.372], [4.697, 0.36, 13.162], [6.109, 10.43, 12.482], [7.856, 4.626, 11.622], [3.576, 3.379, 9.805], [1.594, 2.156, 5.766], [10.28, 0.24, 6.119], [2.362, 7.375, 8.79], [4.799, 7.962, 9.678], [1.958, 10.357, 13.298], [8.092, 7.309, 8.307], [8.295, 1.63, 9.435], [3.001, 1.55, 11.543], [7.038, 3.371, 10.992], [3.715, 9.208, 7.564], [8.599, 9.684, 13.873], [8.769, 8.141, 10.724], [5.203, 6.975, 5.923], [5.476, 6.568, 14.681], [8.313, 3.641, 7.891], [9.657, 9.671, 12.609], [10.045, 8.406, 11.691], [0.012, 2.103, 7.916], [10.382, 6.714, 9.264], [4.516, 6.73, 7.362], [3.172, 1.799, 6.043], [5.078, 5.465, 5.297], [3.427, 1.845, 7.654], [3.574, 5.027, 14.923], [10.039, 3.422, 10.038], [3.462, 0.288, 5.486], [4.916, 3.97, 7.609], [5.945, 8.879, 11.965], [6.451, 0.826, 11.192], [9.313, 2.744, 8.785], [2.139, 8.024, 15.773], [0.502, 9.185, 8.224], [8.781, 7.872, 17.282], [4.326, 4.298, 20.944], [1.849, 2.543, 22.701], [4.658, 6.048, 22.755], [9.908, 2.54, 22.756], [1.85, 6.045, 22.702], [2.969, 4.02, 17.094], [7.052, 7.616, 18.45], [3.215, 9.545, 21.228], [7.098, 9.546, 22.7], [5.803, 7.794, 22.33], [0.552, 4.29, 22.331], [4.326, 0.796, 20.944], [1.798, 7.795, 20.743], [0.551, 7.791, 22.33], [3.051, 9.469, 18.856], [0.897, 8.402, 16.768], [0.554, 0.791, 22.331], [8.466, 9.544, 21.228], [8.423, 4.104, 17.139], [5.562, 3.994, 16.847], [9.578, 0.792, 20.943], [1.8, 3.903, 15.263], [7.048, 7.791, 20.743], [0.393, 9.581, 18.92], [1.849, 9.543, 22.701], [0.522, 2.628, 18.696], [7.1, 6.046, 22.703], [5.662, 5.96, 18.565], [0.507, 0.758, 16.956], [6.894, 4.292, 18.549], [7.339, 0.147, 13.527], [5.602, 0.695, 17.311], [1.702, 7.721, 18.65], [1.671, 4.41, 18.631], [3.215, 6.047, 21.229], [5.801, 0.794, 22.331], [4.657, 9.544, 22.755], [7.096, 2.543, 22.7], [0.613, 1.123, 14.07], [9.69, 9.702, 17.268], [9.909, 6.042, 22.753], [1.798, 4.294, 20.745], [2.921, 7.011, 16.826], [8.465, 2.541, 21.229], [8.466, 6.042, 21.228], [4.655, 2.547, 22.756], [7.874, 9.548, 18.982], [2.976, 2.565, 19.168], [0.362, 6.212, 18.626], [9.576, 4.29, 20.944], [7.939, 8.268, 14.138], [3.216, 2.546, 21.228], [7.048, 0.793, 20.744], [5.777, 2.604, 18.991], [5.8, 4.295, 22.332], [9.736, 2.522, 17.121], [7.046, 4.296, 20.745], [1.459, 7.413, 14.463], [1.798, 0.796, 20.744], [9.577, 7.793, 20.941], [4.812, 5.928, 16.605], [7.113, 6.198, 16.534], [2.855, 6.054, 19.173], [7.106, 0.974, 18.666], [8.463, 0.89, 17.174], [4.327, 7.796, 20.942], [9.908, 9.542, 22.755], [1.628, 0.837, 18.614], [8.228, 5.957, 19.032], [9.404, 5.879, 17.204], [5.467, 8.225, 17.321], [3.206, 9.199, 15.522], [7.485, 6.466, 14.562], [4.534, 5.492, 13.239], [4.219, 9.771, 17.126], [8.284, 2.574, 19.123], [2.241, 2.226, 14.462], [10.358, 2.668, 15.254], [4.333, 2.532, 17.599], [3.48, 9.45, 11.36], [3.096, 1.007, 17.14], [0.49, 4.521, 16.861], [9.511, 6.196, 15.031]]}, "structure_after_r2SCAN": {"cell_angstrom": [10.5, 10.5, 28.0], "elements": "Si Si O O O O Si Si O Si Si Si O O Si O O O O O Si Si Si O Si Si O O Si Si O Si O O O O O Si Si O O O O O O O O O O O Si O Si O O O Si O O O Si O O O O O O O O Si Si O O O O O O O O Hf Hf O Hf Hf O O Hf O O Hf Hf O O O Hf O O O O O O O Hf O O Hf Hf Hf Hf O O Hf Hf O O O Hf Hf O O O O O O Hf O O Hf Hf O O O O Hf O O Hf O O O Hf O Hf O O Sn Sn Sn O O O Sn O O O O", "tags": "010100010111011111010101011000001110111100011011101101011010000110011010122222112222222112211212121211111112222112212221112122121212211111221111111111111111", "positions_angstrom": [[0.085, 1.847, 6.315], [0.947, 7.986, 9.236], [5.733, 1.923, 8.977], [1.6, 3.843, 11.466], [9.48, 2.924, 5.684], [9.494, 8.159, 6.255], [8.336, 3.964, 6.31], [0.373, 6.454, 13.879], [6.788, 7.422, 6.025], [3.082, 3.194, 11.319], [6.885, 1.971, 10.136], [3.283, 0.235, 12.401], [6.843, 3.628, 5.736], [7.011, 5.324, 12.863], [4.622, 8.333, 11.242], [4.174, 3.914, 12.276], [4.14, 6.981, 11.99], [10.225, 7.109, 12.567], [8.656, 5.58, 6.206], [9.344, 4.288, 12.253], [0.212, 9.227, 6.606], [0.045, 3.369, 11.564], [4.4, 2.756, 8.582], [10.521, 1.976, 12.373], [8.275, 7.118, 6.687], [8.82, 6.922, 9.668], [0.881, 8.636, 10.732], [4.267, 8.167, 5.244], [3.259, 9.254, 5.994], [3.869, 7.798, 8.362], [1.657, 8.867, 5.882], [5.261, 3.991, 5.997], [9.675, 10.234, 14.986], [8.085, 5.69, 10.392], [1.085, 5.05, 13.747], [4.216, 2.88, 5.372], [4.737, 0.39, 13.176], [6.141, 10.459, 12.481], [7.896, 4.633, 11.596], [3.597, 3.404, 9.798], [1.594, 2.156, 5.766], [10.28, 0.24, 6.119], [2.362, 7.375, 8.79], [4.807, 7.98, 9.669], [2.007, 10.384, 13.297], [8.092, 7.309, 8.307], [8.307, 1.628, 9.439], [3.045, 1.604, 11.565], [7.06, 3.389, 10.972], [3.715, 9.208, 7.564], [8.647, 9.727, 13.831], [8.783, 8.176, 10.695], [5.203, 6.975, 5.923], [5.572, 6.628, 14.636], [8.313, 3.641, 7.891], [9.682, 9.725, 12.557], [10.065, 8.452, 11.648], [0.012, 2.103, 7.916], [10.396, 6.724, 9.273], [4.516, 6.73, 7.362], [3.172, 1.799, 6.043], [5.078, 5.465, 5.297], [3.427, 1.845, 7.654], [3.657, 5.107, 14.878], [10.04, 3.45, 10.02], [3.462, 0.288, 5.486], [4.916, 3.97, 7.609], [5.982, 8.913, 11.952], [6.468, 0.858, 11.199], [9.313, 2.744, 8.785], [2.256, 8.084, 15.674], [0.502, 9.185, 8.224], [8.912, 7.93, 17.212], [4.45, 4.351, 20.85], [1.974, 2.596, 22.608], [4.783, 6.1, 22.662], [10.032, 2.593, 22.662], [1.974, 6.098, 22.609], [3.06, 4.034, 17.012], [7.176, 7.675, 18.362], [3.34, 9.597, 21.135], [7.223, 9.599, 22.606], [5.928, 7.846, 22.236], [0.676, 4.343, 22.238], [4.45, 0.848, 20.851], [1.922, 7.848, 20.649], [0.675, 7.844, 22.236], [3.191, 9.517, 18.76], [1.034, 8.498, 16.677], [0.678, 0.844, 22.238], [8.591, 9.596, 21.135], [8.528, 4.16, 17.068], [5.651, 4.068, 16.778], [9.702, 0.845, 20.85], [1.89, 3.966, 15.187], [7.173, 7.844, 20.649], [0.517, 9.652, 18.829], [1.974, 9.596, 22.608], [0.653, 2.679, 18.603], [7.224, 6.099, 22.609], [5.784, 6.023, 18.496], [0.628, 0.822, 16.848], [6.999, 4.353, 18.467], [7.372, 0.18, 13.528], [5.721, 0.734, 17.224], [1.826, 7.776, 18.556], [1.789, 4.472, 18.544], [3.339, 6.1, 21.135], [5.925, 0.847, 22.237], [4.782, 9.597, 22.662], [7.22, 2.596, 22.607], [0.673, 1.172, 14.042], [9.81, 9.758, 17.178], [10.033, 6.094, 22.66], [1.923, 4.347, 20.652], [3.008, 7.058, 16.739], [8.589, 2.594, 21.136], [8.59, 6.095, 21.135], [4.78, 2.6, 22.663], [7.982, 9.6, 18.901], [3.112, 2.611, 19.079], [0.489, 6.277, 18.536], [9.7, 4.343, 20.851], [7.998, 8.308, 14.108], [3.34, 2.599, 21.135], [7.172, 0.846, 20.651], [5.895, 2.652, 18.895], [5.925, 4.348, 22.238], [9.84, 2.582, 17.048], [7.17, 4.348, 20.652], [1.54, 7.476, 14.384], [1.923, 0.849, 20.65], [9.701, 7.846, 20.848], [4.915, 6.007, 16.552], [7.233, 6.256, 16.467], [2.986, 6.101, 19.071], [7.223, 1.023, 18.576], [8.583, 0.944, 17.098], [4.451, 7.849, 20.848], [10.032, 9.594, 22.662], [1.748, 0.891, 18.512], [8.346, 6.012, 18.943], [9.514, 5.933, 17.128], [5.575, 8.27, 17.239], [3.361, 9.223, 15.421], [7.576, 6.495, 14.498], [4.608, 5.553, 13.198], [4.343, 9.817, 17.026], [8.402, 2.619, 19.034], [2.306, 2.282, 14.397], [10.423, 2.742, 15.176], [4.448, 2.58, 17.506], [3.53, 9.519, 11.34], [3.22, 1.048, 17.044], [0.594, 4.58, 16.783], [9.606, 6.238, 14.967]]}, "run_times": ["melt and quench of 2 cells with the learned potential PET-MAD, 64 runs (156 atoms): 2,024 to 5,084 s each on 4 vCPUs (AMD EPYC, Intel Xeon).", "r²SCAN relaxation, 128 runs (156 atoms): 91 to 918 s each on 16 vCPUs (AMD EPYC, Intel Xeon).", "HSE06 single point, 4 runs (156 atoms): 401 to 711 s each on 16 vCPUs (AMD EPYC, Intel Xeon)."]}